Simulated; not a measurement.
{"material": "amorphous Zn₆₃Sn₂₉Al₈ oxide", "family": "amorphous oxide semiconductors", "design": {"base": "Zn", "second": "Sn", "second_percent": 29, "third": "Al", "third_percent": 8, "fourth": null, "fourth_percent": 0}, "nominal_atomic_percent": {"Al": 3.43, "O": 57.08, "Sn": 12.45, "Zn": 27.04}, "method": "One cell of this glass, which learned potentials quenched from the melt and DFT then relaxed. One cell's values scatter about the glass's. Springs kept the hot anions from pairing. So fast a quench leaves more disorder than a real glass has, and the composition may really crystallise or unmix. VASP then calculated the cells in r²SCAN+rVV10 at one k-point, without spin. A cell counts as relaxed if no force is over 0.15 eV/Å. A learned potential proposes how the ions follow a strain or a field, and directions in which it slides are pinned. That can leave one cell's modulus a fifth too high. The moduli are Voigt's averages, an upper bound. Neighbours are counted within 1.32 times the cation's usual distance to its three nearest anions, and their means are over the cations. The mean bond length averages each kind of bond's median. The formation energy is from the elements' crystals and molecules, whose runs had their own cutoff and k-meshes, with no correction. The electrons' responses are plain r²SCAN's. ε∞ is from our DFT code, by perturbation theory on a 3×3×3 mesh, with the cells as VASP had relaxed them. The ions' part of κ is VASP's, with Born charges from a finite field at one k-point. The spectrum is VASP's, of independent electrons on a 3×3×3 mesh, with the empty bands raised by HSE06's shift. Tauc's line is fitted where α is 30,000 to 200,000 per cm, and no gap is given where it ends well below the cells' lowest transitions. The index is at 633 nm, from our DFT code's ε∞, with that spectrum's dispersion.", "check_against_measurements": {"summary": "Against measurements on dense films and bulk glasses of oxides and oxynitrides, this method's mean error, and its root-mean-square error in a change, were: density 1% low and 5% (45 cases); Young's modulus 18% low and 21% (29 cases); index 1% high and 3% (34 cases); dielectric constant κ 3% low and 37% (76 cases); Tauc gap 13% low and 23% (31 cases, and 1 with no value). Over amorphous materials of all sorts, they were 1% high and 2% for 50 bond lengths, and 1% high and 13% for 53 coordination numbers. No formation energy or thermal conductivity was compared. Those cases had ε∞ from VASP's finite field at one k-point, so the index and κ with our DFT code's ε∞ haven't been compared with measurements.", "properties": {"density": {"bar": "met", "least_change_taken_as_resolved": "12%"}, "Young's modulus": {"bar": "missed, with an error in a change of 21% (23% among films), against a bar of 11% and 64% for predicting no change", "least_change_taken_as_resolved": "26%"}, "refractive index": {"bar": "missed, with an error in a change of 4.1% among films, against a bar of 3.5% and 19% for predicting no change", "least_change_taken_as_resolved": "7%"}, "dielectric constant κ": {"bar": "missed, with an error in a change of 37% (45% among films), against a bar of 15% and 90% for predicting no change", "least_change_taken_as_resolved": "57%"}, "mean bond length": {"bar": "missed, with an error in a change of 2.7% among films, against a bar of 2% and 22% for predicting no change", "least_change_taken_as_resolved": "4%"}, "mean coordination number": {"bar": "missed, with an error in a change of 13% (15% among films), against a bar of 10% and 69% for predicting no change", "least_change_taken_as_resolved": "17%"}}}, "atoms_in_the_cell": {"Al": 4, "O": 56, "Sn": 12, "Zn": 26}, "density_g_per_cm3": 5.845, "youngs_modulus_gpa": 108.1, "mean_coordination": 4.786, "mean_bond_length_angstrom": 1.998, "formation_energy_ev_per_atom": -1.804, "static_dielectric_constant": 13.515, "refractive_index": 2.082, "bulk_modulus_gpa": 111.784, "shear_modulus_gpa": 40.371, "electronic_dielectric_constant": 4.132, "hse06_gap_between_levels_at_gamma_ev": 2.626, "failures": [], "structure_from_the_learned_potential": {"cubic_cell_side_angstrom": 10.564, "positions_angstrom": {"Al": [[2.01, 7.379, 9.151], [2.072, 1.389, 10.097], [5.749, 4.967, 1.885], [9.492, 6.841, 0.285]], "O": [[1.184, 2.555, 9.126], [7.119, 10.41, 8.063], [6.497, 7.792, 6.439], [7.962, 9.817, 5.053], [4.243, 9.654, 6.452], [8.313, 8.15, 0.249], [6.073, 3.381, 1.298], [3.746, 4.581, 5.689], [0.459, 7.691, 10.407], [5.222, 1.895, 6.782], [1.039, 2.416, 4.504], [5.527, 8.582, 9.445], [1.38, 4.88, 3.305], [9.809, 7.304, 4.501], [8.811, 3.41, 8.273], [5.023, 8.551, 1.556], [6.32, 2.006, 4.11], [6.061, 5.536, 8.325], [9.103, 4.146, 3.794], [0.822, 0.14, 10.478], [3.5, 3.854, 8.262], [5.146, 10.114, 3.945], [2.866, 10.244, 1.842], [1.099, 4.764, 0.702], [6.618, 5.328, 3.38], [3.613, 2.09, 3.725], [3.547, 7.025, 8.061], [9.333, 6.211, 6.857], [8.801, 0.642, 9.924], [6.102, 6.113, 0.595], [1.718, 6.972, 5.797], [9.548, 6.012, 1.851], [10.545, 0.611, 7.54], [9.015, 5.595, 9.724], [8.994, 3.054, 0.792], [9.243, 1.635, 5.569], [9.289, 8.824, 7.751], [1.277, 5.809, 8.587], [1.444, 8.647, 7.913], [0.356, 9.533, 5.14], [2.053, 7.571, 2.494], [7.516, 7.968, 3.178], [6.181, 2.989, 9.174], [2.516, 1.087, 6.378], [2.797, 8.515, 10.341], [3.351, 0.421, 9.331], [0.729, 4.014, 6.73], [10.311, 9.767, 2.142], [4.134, 5.102, 2.619], [0.543, 2.118, 1.926], [3.011, 2.459, 0.58], [6.577, 4.583, 5.991], [5.666, 0.751, 0.398], [3.291, 5.909, 10.436], [8.052, 0.71, 2.36], [4.552, 7.515, 4.473]], "Sn": [[5.358, 3.781, 7.409], [2.509, 5.719, 1.74], [10.089, 4.92, 8.158], [4.353, 9.799, 0.166], [6.342, 8.628, 4.648], [0.613, 0.854, 5.624], [9.603, 0.99, 1.182], [4.969, 6.631, 9.541], [4.602, 1.092, 5.123], [10.263, 4.055, 2.024], [1.332, 9.043, 1.148], [10.516, 7.908, 6.409]], "Zn": [[8.593, 10.555, 6.799], [5.719, 9.2, 7.581], [9.864, 1.938, 8.75], [2.159, 2.708, 7.371], [8.015, 1.042, 4.242], [6.351, 1.633, 2.115], [7.792, 3.971, 10.02], [0.982, 6.669, 4.003], [2.479, 5.421, 6.963], [2.811, 10.158, 7.661], [4.975, 5.57, 4.549], [6.886, 1.206, 9.373], [4.814, 2.627, 0.003], [2.245, 4.206, 9.78], [7.373, 6.157, 6.929], [0.099, 9.727, 8.886], [7.988, 9.177, 9.306], [7.196, 3.7, 4.373], [6.791, 7.887, 1.365], [9.311, 9.056, 3.663], [3.507, 7.835, 6.164], [2.595, 3.627, 4.413], [3.838, 8.789, 3.045], [8.455, 6.183, 3.479], [2.392, 1.6, 2.357], [10.127, 3.501, 5.262]]}}, "structure_relaxed_by_dft": {"cubic_cell_side_angstrom": 10.546, "positions_angstrom": {"Al": [[2.002, 7.375, 9.135], [2.062, 1.398, 10.093], [5.756, 4.952, 1.877], [9.479, 6.829, 0.289]], "O": [[1.169, 2.555, 9.119], [7.092, 10.413, 8.036], [6.477, 7.776, 6.426], [7.944, 9.8, 5.049], [4.231, 9.652, 6.428], [8.306, 8.138, 0.246], [6.096, 3.374, 1.274], [3.762, 4.577, 5.695], [0.468, 7.669, 10.394], [5.217, 1.893, 6.77], [1.046, 2.412, 4.488], [5.541, 8.577, 9.431], [1.394, 4.864, 3.301], [9.795, 7.287, 4.499], [8.768, 3.408, 8.241], [5.013, 8.521, 1.549], [6.312, 1.989, 4.103], [6.049, 5.532, 8.306], [9.093, 4.126, 3.776], [0.817, 0.145, 10.471], [3.483, 3.86, 8.245], [5.126, 10.091, 3.926], [2.861, 10.227, 1.845], [1.095, 4.752, 0.699], [6.626, 5.314, 3.365], [3.624, 2.092, 3.724], [3.542, 7.029, 8.05], [9.321, 6.197, 6.847], [8.781, 0.615, 9.9], [6.105, 6.089, 0.58], [1.725, 6.961, 5.793], [9.54, 6.005, 1.855], [10.516, 0.623, 7.523], [8.995, 5.578, 9.718], [8.99, 3.04, 0.765], [9.221, 1.649, 5.551], [9.265, 8.805, 7.745], [1.265, 5.812, 8.571], [1.432, 8.643, 7.903], [0.362, 9.516, 5.13], [2.053, 7.551, 2.49], [7.506, 7.955, 3.174], [6.153, 2.989, 9.147], [2.513, 1.084, 6.358], [2.798, 8.505, 10.319], [3.337, 0.43, 9.323], [0.736, 4.005, 6.722], [10.294, 9.743, 2.145], [4.144, 5.082, 2.61], [0.535, 2.105, 1.935], [2.999, 2.465, 0.596], [6.575, 4.573, 5.972], [5.651, 0.758, 0.398], [3.283, 5.909, 10.419], [8.032, 0.693, 2.344], [4.543, 7.49, 4.461]], "Sn": [[5.339, 3.782, 7.384], [2.514, 5.698, 1.739], [10.064, 4.905, 8.151], [4.349, 9.786, 0.171], [6.327, 8.614, 4.635], [0.605, 0.858, 5.613], [9.585, 0.979, 1.173], [4.963, 6.628, 9.526], [4.594, 1.079, 5.119], [10.246, 4.041, 2.013], [1.331, 9.024, 1.151], [10.5, 7.896, 6.403]], "Zn": [[8.569, 0.009, 6.787], [5.704, 9.193, 7.561], [9.824, 1.944, 8.745], [2.16, 2.693, 7.369], [8.016, 1.036, 4.22], [6.325, 1.621, 2.113], [7.744, 3.98, 10.014], [0.984, 6.643, 4.004], [2.464, 5.41, 6.951], [2.796, 10.142, 7.654], [4.992, 5.558, 4.542], [6.878, 1.216, 9.357], [4.796, 2.633, 10.545], [2.235, 4.211, 9.759], [7.365, 6.146, 6.917], [0.082, 9.729, 8.878], [7.954, 9.15, 9.275], [7.191, 3.678, 4.366], [6.787, 7.869, 1.364], [9.289, 9.033, 3.648], [3.518, 7.814, 6.151], [2.605, 3.626, 4.42], [3.817, 8.75, 3.04], [8.448, 6.166, 3.49], [2.377, 1.594, 2.385], [10.121, 3.507, 5.249]]}}, "run_times": ["r²SCAN response to a field in our DFT code, 4 runs (98 to 100 atoms): 25 to 27 s each on one H100."]}